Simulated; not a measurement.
{"formula": "Ag2ZnF4", "space_group": "Pbam", "property": "spin–orbit splittings at the band edges", "method": {"name": "r²SCAN with spin–orbit coupling", "program": "dft", "known_error": "In our tests on 11 semiconductors with no atom heavier than tellurium, r²SCAN's split-off energies were typically 5% under the measured ones (in Carrier and Wei, arXiv:cond-mat/0403409), while its gaps are usually too narrow, and its spin splittings have had only one test against measurement (Sakano et al., arXiv:1205.3005)."}, "notes": ["The bands, and so the gap, were made self-consistent with spin–orbit coupling, with no atom moved.", "The crystal has an inversion, which with time reversal keeps every level twofold, so no band's spins are split.", "Coordinates of k are in the reciprocal axes of the conventional cell.", "The remaining notes are on the crystal's structure and ground state.", "r²SCAN puts Cu's and Ag's filled d levels too high, so such a compound's gap is typically 1 to 2 eV too narrow, and can close."], "caution": "Some of these results are doubtful; see the notes after them.", "structure": {"cell": {"a": 6.201, "b": 9.509, "c": 3.115}, "sites": [["Ag", "4g", 0.0485, 0.343, 0], ["Zn", "2b", 0, 0, 0.5], ["F", "4g", 0.1947, 0.0622, 0], ["F", "4h", 0.15, 0.8157, 0.5]], "relaxed_in": "r²SCAN", "starting_structure": "a calculated one from the Open Quantum Materials Database"}, "values": {"r²SCAN_gap_without_the_coupling_eV": 1.27, "r²SCAN_gap_with_the_coupling_eV": 1.17, "valence_top_at": "zone-boundary point k = (0, 0, 0.5)", "conduction_bottom_at": "Γ", "valence_spin_splitting_meV": 0, "valence_spin_splitting_coefficient_α_eV_Å": 0, "conduction_spin_splitting_meV": 0, "conduction_spin_splitting_coefficient_α_eV_Å": 0}, "ground_state": {"method": "r²SCAN", "program": "dft", "energy_above_hull_meV_per_atom": 0, "magnetic_order": "none"}, "notes_on_the_results": {"notes": ["Without the coupling, the valence edge at the zone-boundary point k = (0, 0, 0.5) has three levels within 63 meV. With it, the second pair of levels there lies 70 meV lower than the first, and the third 92 meV lower. The closest fit to one threefold level has a split-off energy of 59 meV, with the reverse of the coupling's sign in p orbitals. That doesn't count as a value, since without the coupling another level lies only 180 meV beyond them, and may be among those pairs.", "Without the coupling, the conduction edge isn't a threefold level that lies clear of the other bands, so it gets no split-off energy."]}, "run_times": {"this_property": ["r²SCAN+SOC single point with band energies (14 atoms, 48 k-points, with a search for the band edges over many further k-points): 14 s on 16 vCPUs (AMD EPYC)."]}}